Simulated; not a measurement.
{"formula": "SrCuScSe3", "space_group": "Cmcm", "property": "elastic stiffness", "method": {"name": "r²SCAN, from the stresses under strains of about 1% with the atoms relaxed, at 0 K", "program": "dft", "known_error": "In our tests of r²SCAN on semiconductors and insulators without moments, the bulk modulus was typically 6% from the measured one (167 crystals), and the shear modulus 4%, mostly too high (57)."}, "notes": ["The constants are the independent ones, in Voigt's notation, with x along a and y in the plane of a and b.", "The first three moduli are a polycrystal's, as Hill's means of Reuss's and Voigt's bounds, and they give the sound speeds and the Debye temperature. The hydrostatic bulk modulus is a single crystal's, in the limit of zero pressure. The minimum conductivity is Cahill's estimate of what vibrations alone would carry in the same solid fully disordered, at high temperature, and isn't the crystal's.", "An elastically stable crystal can still have unstable vibrations.", "The remaining notes are on the crystal's structure and ground state.", "r²SCAN puts Cu's and Ag's filled d levels too high, so such a compound's gap is typically 0.6 to 1.1 eV too narrow, and can close."], "caution": "Some of these results are doubtful; see the notes after them.", "structure": {"cell": {"a": 3.987, "b": 13.438, "c": 10.186}, "sites": [["Sr", "4c", 0, 0.2484, 0.25], ["Cu", "4c", 0, 0.5296, 0.25], ["Sc", "4a", 0, 0, 0], ["Se", "4c", 0, 0.9249, 0.25], ["Se", "8f", 0, 0.366, 0.5573]], "relaxed_in": "r²SCAN", "starting_structure": "a calculated one, made by putting other elements into a structure from the Materials Project or the Crystallography Open Database and relaxing it with the learned potential PET-OMat"}, "values": {"bulk_modulus_GPa": 56.5, "shear_modulus_GPa": 27.5, "young_modulus_GPa": 70.9, "poisson_ratio": 0.29, "elastically_stable": true, "elastic_constants_GPa": {"C11": 127, "C12": 36.5, "C13": 25.9, "C22": 88.8, "C23": 31.2, "C33": 110, "C44": 8.5, "C55": 33.9, "C66": 43.7}, "density_g_per_cm3": 5.27, "hydrostatic_bulk_modulus_GPa": 56.1, "bulk_modulus_bounds_GPa": [56.1, 56.9], "shear_modulus_bounds_GPa": [22.2, 32.7], "universal_anisotropy_index": 2.4, "bulk_over_shear_modulus": 2.06, "young_moduli_along_x_y_z_GPa": [110, 72.9, 97.4], "linear_compressibilities_along_x_y_z_per_TPa": [4.58, 7.29, 5.95], "longitudinal_sound_speed_km_per_s": 4.2, "transverse_sound_speed_km_per_s": 2.28, "mean_sound_speed_km_per_s": 2.55, "debye_temperature_K": 268, "minimum_lattice_thermal_conductivity_W_per_m_K": 0.61}, "ground_state": {"method": "r²SCAN", "program": "dft", "energy_above_hull_meV_per_atom": 0, "magnetic_order": "none"}, "notes_on_the_results": {"notes": ["The crystal is so anisotropic that its polycrystal's shear modulus, and what follows from that, is only a rough guide."]}, "run_times": {"this_property": ["r²SCAN relaxation in a fixed cell for the elastic constants, 7 runs (12 atoms, 180 k-points): from 16 s (2 steps) to 33 s (4 steps) on 16 vCPUs (AMD EPYC), summing to 3.3 min.", "r²SCAN single point for the elastic constants (12 atoms, 180 k-points): 18 s on 4 vCPUs (AMD EPYC).", "Together these used 54 vCPU-minutes."]}}